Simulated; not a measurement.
{"formula": "Ca6ZnGa3", "space_group": "P2_1/m", "property": "electric field gradients and quadrupole couplings", "method": {"name": "r²SCAN", "program": "dft", "known_error": "In our tests on 74 crystals, 83 quadrupole couplings of various elements lay typically 10% from the measured ones, and within 25% four times in five, though small ones can be far off."}, "notes": ["The gradients are for atoms at rest. Vzz is the tensor's principal value of largest size. A coupling is the size of eQVzz/h, for the isotope's tabulated quadrupole moment Q (Stone, IAEA, INDC(NDS)-0833, 2021). A site's number counts its element's sites in the structure's order."], "caution": "Some of these results are doubtful; see the notes after them.", "values": {"sites": {"Ca1": {"Vzz_1e21_V_per_m2": -0.97, "asymmetry": 0.89, "isotope": "43Ca", "quadrupole_coupling_size_MHz": 0.955, "highest_NQR_line_MHz": 0.187}, "Ca2": {"Vzz_1e21_V_per_m2": 0.78, "asymmetry": 0.08, "isotope": "43Ca", "quadrupole_coupling_size_MHz": 0.769, "highest_NQR_line_MHz": 0.165}, "Ca3": {"Vzz_1e21_V_per_m2": -0.97, "asymmetry": 0.72, "isotope": "43Ca", "quadrupole_coupling_size_MHz": 0.959, "highest_NQR_line_MHz": 0.194}, "Ca4": {"Vzz_1e21_V_per_m2": 0.6, "asymmetry": 0.77, "isotope": "43Ca", "quadrupole_coupling_size_MHz": 0.59, "highest_NQR_line_MHz": 0.119}, "Ca5": {"Vzz_1e21_V_per_m2": -1.05, "asymmetry": 0.85, "isotope": "43Ca", "quadrupole_coupling_size_MHz": 1.04, "highest_NQR_line_MHz": 0.206}, "Ca6": {"Vzz_1e21_V_per_m2": -1.76, "asymmetry": 0.27, "isotope": "43Ca", "quadrupole_coupling_size_MHz": 1.74, "highest_NQR_line_MHz": 0.37}, "Zn": {"Vzz_1e21_V_per_m2": 3.15, "asymmetry": 0.42, "isotope": "67Zn", "quadrupole_coupling_size_MHz": 9.29, "highest_NQR_line_MHz": 2.7}, "Ga1": {"Vzz_1e21_V_per_m2": -2.95, "asymmetry": 0.3, "Vzz_axis": "at 77° to its shortest bond (to Ca)", "isotope": "69Ga", "quadrupole_coupling_size_MHz": 12.2, "highest_NQR_line_MHz": 6.19}, "Ga2": {"Vzz_1e21_V_per_m2": -7.87, "asymmetry": 0.43, "Vzz_axis": "along b", "isotope": "69Ga", "quadrupole_coupling_size_MHz": 32.5, "highest_NQR_line_MHz": 16.8}, "Ga3": {"Vzz_1e21_V_per_m2": -4.53, "asymmetry": 0.46, "Vzz_axis": "at 35° to its shortest bond (to Ca)", "isotope": "69Ga", "quadrupole_coupling_size_MHz": 18.8, "highest_NQR_line_MHz": 9.7}}}, "structure": {"cell": {"a": 9.208, "b": 5.191, "c": 12.031, "beta": 111.44}, "sites": [["Ca", "2e", 0.0206, 0.25, 0.4106], ["Ca", "2e", 0.2508, 0.25, 0.9988], ["Ca", "2e", 0.3661, 0.25, 0.6407], ["Ca", "2e", 0.3799, 0.25, 0.3625], ["Ca", "2e", 0.6617, 0.25, 0.1742], ["Ca", "2e", 0.8335, 0.25, 0.8332], ["Zn", "2e", 0.5439, 0.25, 0.9061], ["Ga", "2e", 0.0823, 0.25, 0.7228], ["Ga", "2e", 0.7457, 0.25, 0.5314], ["Ga", "2e", 0.9714, 0.25, 0.1288]], "relaxed_in": "r²SCAN", "starting_structure": "a calculated one from the Alexandria database"}, "ground_state": {"method": "r²SCAN", "program": "dft", "energy_above_hull_meV_per_atom": 70, "magnetic_order": "none"}, "notes_on_the_results": {"notes": ["By Löwdin's projections, Ga1's p orbital along the axis of Vzz holds 0.87 electrons, and the two across it 0.78 each on average; Ga2's p orbital along the axis of Vzz holds 1.09 electrons, and the two across it 0.87 each on average; Ga3's p orbital along the axis of Vzz holds 1.02 electrons, and the two across it 0.77 each on average. These counts move charge from anions to cations, so they compare only between sites with like neighbours, and to about 0.03 electron. In our tests such counts followed large changes of a gradient, but not always those of about 10%.", "At Ca1, Ca2, Ca3, Ca4, Ca5, Ca6 and Zn, a coarser mesh of k-points may change the gradient by up to a quarter, or by 0.04 × 10²¹ V/m² where it is small.", "Where the asymmetry is near 1, Vzz's sign and axis say little."]}, "run_times": {"this_property": ["r²SCAN single point with electric field gradients, 2 runs (20 atoms): 25 s (360 k-points) and 32 s (180 k-points) on 16 vCPUs.", "r²SCAN single point (20 atoms, 180 k-points): 20 s on 16 vCPUs (AMD EPYC).", "Together these used 21 vCPU-minutes."]}}